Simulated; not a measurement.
{"formula": "PaAgSbN", "space_group": "P4/nmm", "property": "plasma frequency and Fermi velocity", "method": {"name": "r²SCAN", "program": "The DFT code and BoltzTraP2 26.3.1", "known_error": "In our tests on 28 metals, its plasma frequencies missed the measured ones by 13% in the median and were mostly too high, most of all in the magnets Fe and FeSn, at 1.7 and 2.6 times the measured."}, "notes": ["BoltzTraP2 interpolated the bands from 845 irreducible k-points. The sums over the Fermi surface are at 300 K, without spin–orbit coupling. The plasma frequency is Drude's, unscreened. All electrons are taken to have one mean free path λ, which isn't calculated. Correlations that make electrons heavier are left out.", "In reality an actinide's 5f bands are much changed by spin–orbit coupling and by correlation, which are left out, so these figures are only a rough guide wherever those bands reach the Fermi level.", "The remaining notes are on the crystal's structure and ground state.", "Few compounds of Pa have been made, so a missing competing phase is likelier than usual.", "DFT can miss strong correlation in the 5f bands of protactinium, so the real states at the Fermi level may be quite different."], "caution": "Some of these results are doubtful; see the notes after them.", "values": {"plasma_frequency_eV": 0.64, "rms_fermi_velocity_1e5_m_per_s": 1.96, "resistivity_times_mean_free_path_1e-16_ohm_m2": 268, "lowest_plasma_frequency_eV": 0.49, "highest_plasma_frequency_eV": 0.7, "resistivity_times_mean_free_path_along_best_axis_1e-16_ohm_m2": 227, "resistivity_times_mean_free_path_along_worst_axis_1e-16_ohm_m2": 418}, "structure": {"origin_choice": 2, "cell": {"a": 4.01, "c": 9.731}, "sites": [["Pa", "2c", 0.25, 0.25, 0.3811], ["Ag", "2a", 0.75, 0.25, 0], ["Sb", "2c", 0.25, 0.25, 0.7885], ["N", "2b", 0.75, 0.25, 0.5]], "relaxed_in": "r²SCAN", "starting_structure": "a calculated one from the Alexandria database"}, "ground_state": {"method": "r²SCAN", "program": "dft", "energy_above_hull_meV_per_atom": 0, "magnetic_order": "none"}, "notes_on_the_results": {"notes": ["The plasma frequency is 0.70 eV in the ab plane and 0.49 along c, with a root mean square of 0.64. On their own k-mesh, these sums have 0.079 states per eV and atom at the Fermi level.", "The resistivity times λ is 227 × 10⁻¹⁶ Ω m² in the ab plane and 418 along c, with a harmonic mean of 268.", "In this method it has few carriers, whose number rests on a slight overlap of the bands, so these figures are only rough.", "The remaining notes are on the crystal's structure and ground state.", "The ground state's bands, in r²SCAN, touch or overlap only slightly, and that functional can close a real gap.", "Spin–orbit coupling takes the ground state's density of states at the Fermi level from 0.09 to 0.06 per eV per atom."]}, "run_times": {"this_property": ["r²SCAN single point with band energies, 2 runs (8 atoms, 294 k-points): 21 s (bands at 135 k-points) and 40 s (bands at 60 k-points) on 4 vCPUs (Intel Xeon).", "r²SCAN single point with band energies, 5 runs (8 atoms, 294 k-points): from 5 s (bands at 324 k-points) to 42 s (bands at 845 k-points) on 16 vCPUs, summing to 80 s.", "BoltzTraP2, band interpolation and Boltzmann transport, 4 runs (8 atoms, 5 bands): from 3 s (135 irreducible k-points) to 11 s (845 irreducible k-points) on 4 vCPUs (AMD EPYC), summing to 23 s.", "Together these used 27 vCPU-minutes."]}}